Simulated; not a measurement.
{"formula": "Zr10NiSnSb4", "space_group": "I422", "property": "magnetic ground state among collinear orders", "method": {"name": "r²SCAN", "program": "dft", "known_error": "On metals of V to Ni other than oxides and halides in our tests, it told rightly whether a magnet has a net moment or is an antiferromagnet in 82 of 96, made strong magnets' net moments 14% too large on average, and gave moments to 13 of 22 that have no magnetic order. Its competing phases and elements may have used any of our builds. Put on one zero, their energies agreed within 0.13 meV per atom in nine of ten, but about one magnetic run in fifty ended in another state."}, "notes": ["The moments are spins alone, and a site's is that within a sphere whose radius is about 0.4 of its atom's shortest bond.", "The values with spin–orbit coupling rest on a further run, with no atom moved and the spins started along c. All the others leave it out.", "Plain r²SCAN's moments in the antiferromagnetic metals that we tested were about right where the measured ones are large, but 1 to 2 μB too high where those are about 2 μB or less. Plain r²SCAN also gives moments, small or large, to many metals that have no magnetic order."], "caution": "Some of these results are doubtful; see the notes after them.", "structure": {"cell": {"a": 11.153, "c": 5.545}, "sites": [["Zr", "4c", 0, 0.5, 0], ["Zr", "16k", 0.0769, 0.2156, 0.2423], ["Ni", "2a", 0, 0, 0], ["Sn", "2b", 0, 0, 0.5], ["Sb", "8j", 0.1632, 0.6632, 0.25]], "relaxed_in": "r²SCAN", "starting_structure": "a calculated one from the Materials Project"}, "values": {"magnetic_order": "antiferromagnetic", "kind_of_order_is_decided_in_this_method": false, "net_moment_μB_per_formula_unit": 0.0, "site_moments_μB": {"Ni": [0.23, -0.23]}, "with_spin_orbit": {"sizes_of_spin_moments_μB": {"Ni": 0.13}, "net_spin_moment_μB_per_formula_unit": 0.0}, "without_it_on_the_same_k_points": {"sizes_of_spin_moments_μB": {"Ni": 0.16}, "net_spin_moment_μB_per_formula_unit": 0.27}}, "ground_state": {"method": "r²SCAN", "program": "dft", "energy_above_hull_meV_per_atom": 21}, "notes_on_the_results": {"notes": ["The magnetic order is undecided, since the lowest states are too close to rank with confidence. The values are for one of them. Spins are opposed in all of the Ni–Ni pairs at 5.55 Å. The spins form alternating (101) layers, 5.0 Å apart. Only some starts reach its moments, and DFT often gives such a metal moments that the real one lacks, so this one's may not be real.", "This is the lowest state found from six collinear starts. With the full k-points, and relaxed only where that promised a gain, this state lies 1.1 meV per Ni below the state without moments. Relaxing this order promised next to no gain, so its structure is the one to which the parallel start relaxed."]}}